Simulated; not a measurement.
{"material": "amorphous Hf₀.₉Zr₀.₁O₂ on monolayer WS₂", "family": "amorphous insulators on monolayer channels", "design": {"channel": "WS2", "host": "Hf", "guest": "Zr", "share": 0.1, "nitrogen": 0}, "what": "one cell of amorphous Hf₀.₉Zr₀.₁O₂", "formula": "Hf30Zr3O66", "method": "Quenched from the melt with the learned potential PET-MAD, which also gave the vibrations, and relaxed with its cell in r²SCAN (our DFT code). The gap with vibrations is from one snapshot, so its difference from the gap at rest is noisy. A gap is at Γ. It passes over one filled level for every 20 anions, and up to as many empty ones that are spread over fewer than ten atoms. The optical permittivity is from r²SCAN in VASP.", "check_against_measurements": {"summary": "This method failed its check, against 20 barriers for holes by photoemission on MoS₂ and WS₂ of one or more layers. A change of insulator was 1.31 eV off (root mean square), where 0.5 was allowed and predicting no change gives 1.28. The values were 1.0 eV off, and the worst, one each of TiO₂ and ZnO, 2.5 eV. Three changes of channel on silica were 0.95 eV off, against 0.57. Six conduction edges by internal photoemission were from 0.4 eV too low to 1.4 eV too high. These figures are from before hydrogen was tethered to the anions in the melt. The channel's gap, which the barrier for electrons subtracts, is unchecked, as are the density, the permittivity and the bonds.", "properties": {}}, "caveats": ["By our own rule, a cell is partly crystallised if its cations' strongest Bragg peak is over half a perfect crystal's. Glassy ones have 0.15 to 0.4 of it, and some lie between.", "The hybrid's gaps of these glasses can miss those of real films by about 2 eV either way. Silica's is 9.9 eV against a measured 8.9 (Afanas'ev and Stesmans, 2000)."], "quench_ps": 14.1, "partly_crystallised": false, "density_g_cm3": 8.722, "optical_permittivity_zz": 4.26, "gap_ev": {"r2scan": 4.559, "hse06": 5.656, "dielectric_dependent_pbe0": 6.276, "dielectric_dependent_pbe0_with_vibrations": 6.13}, "cations": {"Hf": {"anions_around": 6.4, "median_bond_angstrom": 2.102}, "Zr": {"anions_around": 6.0, "median_bond_angstrom": 2.092}}, "largest_force_left_ev_angstrom": 0.019, "structure_from_learned_potential": {"lattice_angstrom": [[10.855, 0.0, 0.0], [0.0, 10.855, 0.0], [0.0, 0.0, 10.855]], "sites_fractional": [["O", 0.7249, 0.1536, 0.1879], ["Hf", 0.2536, 0.4553, 0.6692], ["O", 0.0179, 0.4004, 0.1493], ["O", 0.668, 0.6705, 0.0995], ["Hf", 0.5599, 0.0447, 0.2005], ["Zr", 0.0544, 0.8607, 0.6991], ["O", 0.385, 0.3071, 0.7277], ["Hf", 0.5968, 0.6553, 0.2702], ["O", 0.0551, 0.7471, 0.8453], ["O", 0.9898, 0.0345, 0.6491], ["Hf", 0.4648, 0.3467, 0.3769], ["O", 0.4642, 0.9158, 0.2949], ["O", 0.4091, 0.076, 0.7776], ["O", 0.9053, 0.1508, 0.9629], ["O", 0.3828, 0.0511, 0.1164], ["Hf", 0.8036, 0.9858, 0.61], ["Hf", 0.1231, 0.4333, 0.9865], ["Hf", 0.7731, 0.4347, 0.5107], ["O", 0.8736, 0.9304, 0.4337], ["Hf", 0.5168, 0.1678, 0.6546], ["O", 0.6371, 0.3458, 0.4331], ["O", 0.2773, 0.6348, 0.5733], ["O", 0.3089, 0.2458, 0.3075], ["Hf", 0.8293, 0.0847, 0.3351], ["O", 0.4808, 0.339, 0.9861], ["O", 0.8616, 0.8419, 0.715], ["O", 0.159, 0.1889, 0.132], ["O", 0.3915, 0.4399, 0.517], ["O", 0.5182, 0.7657, 0.6687], ["O", 0.8429, 0.6083, 0.821], ["O", 0.7864, 0.0841, 0.7706], ["O", 0.9175, 0.6235, 0.0769], ["Hf", 0.8976, 0.5075, 0.2449], ["O", 0.6468, 0.0312, 0.3685], ["O", 0.4299, 0.7191, 0.1422], ["O", 0.2172, 0.9774, 0.3333], ["O", 0.9766, 0.6534, 0.3313], ["O", 0.9131, 0.3911, 0.3875], ["O", 0.8791, 0.3481, 0.6636], ["Zr", 0.6502, 0.2935, 0.0836], ["Hf", 0.3413, 0.2362, 0.0941], ["Hf", 0.2396, 0.1713, 0.7894], ["Hf", 0.1334, 0.318, 0.2752], ["O", 0.7007, 0.7954, 0.3233], ["O", 0.1458, 0.5156, 0.8159], ["O", 0.1254, 0.3047, 0.7031], ["Hf", 0.847, 0.7424, 0.4378], ["O", 0.6163, 0.0184, 0.6106], ["Hf", 0.3975, 0.8931, 0.7309], ["Hf", 0.2978, 0.8854, 0.207], ["O", 0.9169, 0.9073, 0.0081], ["O", 0.7051, 0.3964, 0.9167], ["O", 0.1715, 0.6104, 0.0582], ["O", 0.4676, 0.5034, 0.2651], ["O", 0.4005, 0.5401, 0.754], ["O", 0.6272, 0.9351, 0.0674], ["O", 0.1411, 0.0579, 0.8861], ["Hf", 0.2837, 0.0956, 0.4491], ["Hf", 0.7655, 0.9952, 0.9403], ["O", 0.5097, 0.2401, 0.2011], ["O", 0.2385, 0.2946, 0.9327], ["O", 0.4988, 0.7061, 0.4244], ["Hf", 0.7149, 0.7077, 0.7201], ["O", 0.6299, 0.5359, 0.6362], ["O", 0.2618, 0.4059, 0.1321], ["O", 0.1053, 0.2065, 0.4211], ["O", 0.71, 0.8092, 0.5566], ["Hf", 0.1393, 0.641, 0.4498], ["Zr", 0.5276, 0.4209, 0.8186], ["O", 0.0877, 0.5026, 0.5764], ["O", 0.398, 0.9598, 0.5348], ["O", 0.6778, 0.844, 0.8589], ["O", 0.4443, 0.1928, 0.4896], ["O", 0.2387, 0.7241, 0.3014], ["Hf", 0.9741, 0.5039, 0.7302], ["O", 0.6343, 0.2895, 0.7235], ["Hf", 0.0216, 0.202, 0.5811], ["O", 0.7528, 0.4417, 0.1412], ["Hf", 0.4635, 0.6099, 0.5784], ["O", 0.0331, 0.7673, 0.5379], ["O", 0.6714, 0.1645, 0.9533], ["O", 0.8484, 0.161, 0.5038], ["O", 0.1477, 0.8897, 0.0916], ["O", 0.8515, 0.6004, 0.5845], ["Hf", 0.5575, 0.8909, 0.4623], ["Hf", 0.3007, 0.581, 0.1978], ["Hf", 0.0405, 0.7541, 0.0189], ["Hf", 0.7655, 0.5612, 0.9848], ["O", 0.4039, 0.8343, 0.9032], ["Hf", 0.0431, 0.059, 0.0531], ["O", 0.7438, 0.5687, 0.3641], ["O", 0.963, 0.0739, 0.2195], ["O", 0.1877, 0.491, 0.3349], ["O", 0.9533, 0.3962, 0.893], ["O", 0.2323, 0.8588, 0.6962], ["Hf", 0.8117, 0.259, 0.838], ["O", 0.6054, 0.6148, 0.8797], ["Hf", 0.5496, 0.7747, 0.9844], ["O", 0.2043, 0.1129, 0.6112]]}, "structure_after_r2scan": {"lattice_angstrom": [[10.907, 0.022, -0.039], [0.022, 10.672, 0.165], [-0.039, 0.165, 10.935]], "sites_fractional": [["O", 0.7321, 0.1361, 0.1784], ["Hf", 0.2527, 0.4572, 0.6701], ["O", 0.0213, 0.403, 0.143], ["O", 0.6641, 0.6593, 0.0986], ["Hf", 0.5646, 0.0386, 0.2052], ["Zr", 0.0499, 0.8562, 0.6925], ["O", 0.3859, 0.3068, 0.7289], ["Hf", 0.5937, 0.6591, 0.2687], ["O", 0.0435, 0.764, 0.8561], ["O", 0.9882, 0.0327, 0.6437], ["Hf", 0.4616, 0.3437, 0.3778], ["O", 0.4616, 0.9201, 0.3056], ["O", 0.4051, 0.0687, 0.7811], ["O", 0.8978, 0.1542, 0.9689], ["O", 0.3897, 0.0506, 0.1171], ["Hf", 0.7996, 0.9912, 0.6072], ["Hf", 0.1268, 0.4376, 0.9822], ["Hf", 0.7752, 0.4293, 0.504], ["O", 0.8795, 0.9352, 0.4243], ["Hf", 0.5122, 0.1692, 0.6618], ["O", 0.633, 0.3457, 0.4355], ["O", 0.2757, 0.6315, 0.5653], ["O", 0.3094, 0.2415, 0.3039], ["Hf", 0.8353, 0.0949, 0.3362], ["O", 0.4884, 0.3422, 0.9868], ["O", 0.8592, 0.8384, 0.7067], ["O", 0.1721, 0.1843, 0.1197], ["O", 0.394, 0.4376, 0.5167], ["O", 0.5187, 0.7683, 0.6626], ["O", 0.842, 0.6051, 0.8159], ["O", 0.7934, 0.0778, 0.7727], ["O", 0.9148, 0.6268, 0.0747], ["Hf", 0.9009, 0.5057, 0.2406], ["O", 0.651, 0.0355, 0.3763], ["O", 0.4316, 0.7263, 0.1467], ["O", 0.2173, 0.9814, 0.3365], ["O", 0.9739, 0.6564, 0.3255], ["O", 0.9105, 0.3848, 0.3844], ["O", 0.8812, 0.3437, 0.6626], ["Zr", 0.6562, 0.2877, 0.079], ["Hf", 0.3516, 0.2412, 0.0941], ["Hf", 0.2401, 0.1706, 0.7951], ["Hf", 0.1238, 0.2926, 0.2628], ["O", 0.7012, 0.7993, 0.3145], ["O", 0.1434, 0.5244, 0.8096], ["O", 0.1259, 0.3045, 0.7081], ["Hf", 0.845, 0.743, 0.4315], ["O", 0.6131, 0.0194, 0.6185], ["Hf", 0.3904, 0.8859, 0.7301], ["Hf", 0.2984, 0.8906, 0.2115], ["O", 0.9128, 0.9144, 0.0337], ["O", 0.7099, 0.3943, 0.9143], ["O", 0.1711, 0.6154, 0.0563], ["O", 0.4635, 0.5042, 0.267], ["O", 0.3992, 0.543, 0.7518], ["O", 0.6224, 0.9296, 0.0677], ["O", 0.13, 0.0679, 0.8945], ["Hf", 0.2811, 0.0955, 0.4564], ["Hf", 0.7625, 0.993, 0.9473], ["O", 0.5193, 0.2369, 0.2031], ["O", 0.2461, 0.3014, 0.9289], ["O", 0.505, 0.7064, 0.4257], ["Hf", 0.7128, 0.7082, 0.7178], ["O", 0.6256, 0.5338, 0.6429], ["O", 0.2627, 0.4059, 0.128], ["O", 0.1158, 0.213, 0.433], ["O", 0.7117, 0.8131, 0.5498], ["Hf", 0.1358, 0.6345, 0.4427], ["Zr", 0.5328, 0.4257, 0.815], ["O", 0.0857, 0.4958, 0.5723], ["O", 0.392, 0.9548, 0.5402], ["O", 0.6835, 0.8399, 0.863], ["O", 0.4409, 0.1897, 0.4955], ["O", 0.238, 0.7242, 0.3009], ["Hf", 0.9734, 0.5024, 0.7258], ["O", 0.635, 0.2872, 0.7251], ["Hf", 0.0249, 0.206, 0.5847], ["O", 0.7615, 0.4324, 0.1368], ["Hf", 0.4624, 0.6077, 0.5761], ["O", 0.03, 0.7592, 0.5357], ["O", 0.6672, 0.1604, 0.947], ["O", 0.8465, 0.1662, 0.5036], ["O", 0.1455, 0.8987, 0.1001], ["O", 0.8461, 0.5959, 0.5787], ["Hf", 0.5536, 0.8939, 0.4701], ["Hf", 0.2957, 0.5781, 0.2001], ["Hf", 0.0402, 0.7606, 0.0272], ["Hf", 0.7676, 0.56, 0.9822], ["O", 0.4028, 0.8229, 0.9005], ["Hf", 0.0405, 0.0669, 0.0572], ["O", 0.7446, 0.5666, 0.3579], ["O", 0.9809, 0.1406, 0.233], ["O", 0.1791, 0.4862, 0.3276], ["O", 0.9581, 0.3944, 0.8887], ["O", 0.2266, 0.8428, 0.7024], ["Hf", 0.812, 0.2568, 0.8339], ["O", 0.6055, 0.6127, 0.8783], ["Hf", 0.549, 0.7715, 0.9855], ["O", 0.2039, 0.1081, 0.6213]]}, "run_times": ["r²SCAN and HSE06 on the channel in our DFT code, 2 runs (3 to 12 atoms): 22 to 28 s each on 16 vCPUs (AMD EPYC, Intel Xeon).", "melt, quench and vibrations of the glass with PET-MAD, 6 runs (99 atoms): 1,699 to 2,197 s each on 4 vCPUs (AMD EPYC).", "r²SCAN relaxation of the glass in our DFT code, 6 runs (99 atoms): 256 to 1,039 s each on 16 vCPUs (AMD EPYC, Intel Xeon).", "levels of the glass in our DFT code, once with HSE06 and twice with dielectric-dependent PBE0, 6 runs (99 atoms): 452 to 1,726 s each on 16 vCPUs (AMD EPYC, Intel Xeon).", "melt and quench of the film with PET-MAD, 16 runs (123 atoms): 655 to 2,129 s each on 4 vCPUs (AMD EPYC, Intel Xeon).", "relaxation of the sheet on the film with PET-MAD and D3, 16 runs (159 atoms): 345 to 742 s each on 4 vCPUs (AMD EPYC, Intel Xeon).", "r²SCAN+rVV10 relaxation of the stack in our DFT code, 16 runs (159 atoms): 82 to 187 s each on 16 vCPUs (AMD EPYC, Intel Xeon)."]}